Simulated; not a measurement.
{"formula": "C15HF11N2O2", "space_group": "Cmc2_1", "property": "electric field gradients and quadrupole couplings", "method": {"name": "r²SCAN+rVV10", "program": "dft", "known_error": "In our tests on 74 crystals, 83 quadrupole couplings of various elements lay typically 10% from the measured ones, and within 25% four times in five, though small ones can be far off."}, "notes": ["The gradients are for atoms at rest. Vzz is the tensor's principal value of largest size. A coupling is the size of eQVzz/h, for the isotope's tabulated quadrupole moment Q (Stone, IAEA, INDC(NDS)-0833, 2021). A site's number counts its element's sites in the structure's order.", "Our tests had no ²H, and no ¹⁴N in a molecule. Where water or a CH₃, NH₃ or NH₄ group turns, a measured coupling is an average, and can be far smaller.", "The remaining notes are on the crystal's structure and ground state.", "In a crystal of molecules, the gap in r²SCAN+rVV10 was typically 35 to 45% narrower than by G₀W₀ in our tests."], "structure": {"cell": {"a": 25.807, "b": 9.345, "c": 5.96}, "sites": [["C", "4a", 0, 0.2278, 0], ["C", "8b", 0.0296, 0.2467, 0.3697], ["C", "8b", 0.0951, 0.2446, 0.0712], ["C", "8b", 0.115, 0.3522, 0.9355], ["C", "8b", 0.1274, 0.1325, 0.1334], ["C", "8b", 0.1661, 0.3482, 0.8639], ["C", "8b", 0.1785, 0.1278, 0.0648], ["C", "8b", 0.1979, 0.2366, 0.931], ["H", "4a", 0, 0.2982, 0.8546], ["O", "8b", 0.0575, 0.2504, 0.5319], ["N", "8b", 0.0436, 0.2478, 0.1474], ["F", "4a", 0, 0.0893, 0.9184], ["F", "8b", 0.0853, 0.4619, 0.8757], ["F", "8b", 0.108, 0.0241, 0.2501], ["F", "8b", 0.185, 0.4534, 0.7379], ["F", "8b", 0.2083, 0.0167, 0.1183], ["F", "8b", 0.2472, 0.233, 0.8664]], "relaxed_in": "r²SCAN+rVV10", "starting_structure": "a measured one from the Crystallography Open Database"}, "values": {"sites": {"C1": {"Vzz_1e21_V_per_m2": -4.28, "asymmetry": 0.62}, "C2": {"Vzz_1e21_V_per_m2": 3.09, "asymmetry": 0.71}, "C3": {"Vzz_1e21_V_per_m2": 2.32, "asymmetry": 0.26}, "C4": {"Vzz_1e21_V_per_m2": 4.01, "asymmetry": 0.63}, "C5": {"Vzz_1e21_V_per_m2": 3.93, "asymmetry": 0.65}, "C6": {"Vzz_1e21_V_per_m2": 4.18, "asymmetry": 0.36}, "C7": {"Vzz_1e21_V_per_m2": 4.25, "asymmetry": 0.36}, "C8": {"Vzz_1e21_V_per_m2": 4.03, "asymmetry": 0.56}, "H": {"Vzz_1e21_V_per_m2": 2.57, "asymmetry": 0.01, "isotope": "2H", "quadrupole_coupling_size_MHz": 0.178, "highest_NQR_line_MHz": 0.134}, "O": {"Vzz_1e21_V_per_m2": -14.9, "asymmetry": 0.02, "isotope": "17O", "quadrupole_coupling_size_MHz": 9.24, "highest_NQR_line_MHz": 2.77}, "N": {"Vzz_1e21_V_per_m2": -9.65, "asymmetry": 0.2, "Vzz_axis": "at 86° to its shortest bond (to C)", "isotope": "14N", "quadrupole_coupling_size_MHz": 4.77, "highest_NQR_line_MHz": 3.81}, "F1": {"Vzz_1e21_V_per_m2": 28.5, "asymmetry": 0.08}, "F2": {"Vzz_1e21_V_per_m2": 28.8, "asymmetry": 0.12}, "F3": {"Vzz_1e21_V_per_m2": 28.8, "asymmetry": 0.14}, "F4": {"Vzz_1e21_V_per_m2": 29.3, "asymmetry": 0.12}, "F5": {"Vzz_1e21_V_per_m2": 29.2, "asymmetry": 0.12}, "F6": {"Vzz_1e21_V_per_m2": 29.0, "asymmetry": 0.15}}}, "ground_state": {"method": "r²SCAN+rVV10", "program": "dft", "energy_above_hull_meV_per_atom": 305, "magnetic_order": "none"}, "notes_on_the_results": {"notes": ["By Löwdin's projections, N's p orbital along the axis of Vzz holds 1.61 electrons, and the two across it 1.18 each on average. These counts move charge from anions to cations, so they compare only between sites with like neighbours, and to about 0.03 electron. In our tests such counts followed large changes of a gradient, but not always those of about 10%.", "The remaining notes are on the crystal's structure and ground state.", "Its volume ends 6% smaller than in the measured structure from which it began. The calculation leaves out thermal and zero-point expansion."]}, "run_times": {"this_property": ["r²SCAN+rVV10 single point with electric field gradients (62 atoms, 60 k-points): 37 s on 16 vCPUs (Intel Xeon).", "r²SCAN+rVV10 single point (62 atoms, 60 k-points): 43 s on 16 vCPUs (AMD EPYC).", "Together these used 21 vCPU-minutes."]}}